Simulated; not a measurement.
{"title": "Diffusion of Sc through Ir, by vacancies", "series": ["Guests in Ir, on the host's site", "Sc in elemental metals, on the host's site"], "method": "Plane-wave PAW DFT in our DFT code, in a neutral periodic cell of the ideal crystal, of fixed size, at 0 K, with no zero-point energy or spin–orbit coupling. The learned potential PET-OMat-S 1.0 proposed starting structures, and gives none of the values. r²SCAN relaxed them with quicker settings: a 2×2×2 k-mesh, a smearing of 0.2 eV, coarser grids, larger cores for a host's late metals, and plane waves that fade out around 390 eV. r²SCAN's energies are single points at those structures, on a 6×6×6 mesh (interpolated from a coarser one) with that cutoff at 570 eV and a search for lower electronic and magnetic states, and are extrapolated from a smearing of 0.1 eV to none. PBEsol, RPBE and optB86b-vdW gave single points on the coarse mesh, with spin only where r²SCAN has moments and with those structures stretched to each one's own lattice, and take r²SCAN's correction for the mesh.", "search": "The potential found 4 forms and tried 17 paths between them. r²SCAN then made 5 relaxations, screened the saddles that could matter by single points, and made 3 climbing-image elastic bands, from bent starts. No saddle's vibrations were calculated. The search allows one vacancy, within 4.9 Å of the guest, and at most one host atom on a wrong site, so it leaves out clusters of vacancies. This is diffusion through the perfect lattice, while in a real film grain boundaries are often much faster.", "definitions": "The migration barrier is the highest saddle of the lowest path found on which the guest can travel without end, over the defect's lowest form. The pair has to travel as a whole, so the vacancy must also get round the guest, or leave it and come back. A binding energy is positive where the two attract. The activation energies are the highest saddle over the lone guest on its site, with and without the cost of making the vacancy, and hold at low temperature while few guests are paired. But where a vacancy costs less than the binding energy, most guests on these sites are paired in equilibrium, so the one with equilibrium vacancies counts from the pair, and equals the migration barrier. Clusters aren't allowed for. A guest that prefers another sort of site has to pay that difference too. A removed host atom joins the host. A relaxation volume is by how much the defect would swell a free crystal, and directions are on the conventional cell's three axes.", "known_errors": "Against measurements, the main method's activation energies were 7% off on average (0.23 eV, and at worst 32% too low, for Pt in Pt) for self-diffusion in 9 metals, and 6% off on average (0.22 eV, and at worst 17% too high, for Al in Zr) for 14 solutes in Ni, W, Ti and Zr. Differences between guests in one host were off by 0.28 eV, which is 74% of their mean size, and 10 of the 11 over 0.3 eV had the right sign. That misses our mark for the differences. The barrier wasn't checked apart from the other terms. In tests, a final mesh 1.6 times as dense moved 9 barriers by 0.01 eV on average (0.4% of their size, and 0.03 eV at most), and 21 vacancies' formation energies by 0.03 eV on average (1.4% of their size, and 0.13 eV at most). Cells of twice the size moved 14 barriers by 0.09 eV on average (3.0% of their size, and 0.39 eV at most), and 12 vacancies' formation energies by 0.07 eV on average (2.3% of their size, and 0.29 eV at most). VASP in our DFT code's place moved 7 barriers by 0.01 eV on average (0.3% of their size, and 0.02 eV at most), and 4 vacancies' formation energies by 0.01 eV on average (0.3% of their size, and 0.02 eV at most). The search can miss a lower path or form. Of 53 routes that a test searched again, twice as hard and with other potentials, 4 ended with a saddle or a resting form over 0.1 eV lower, and 2 with one that much higher, by up to 23% of the barrier. Binding energies are less sure in proportion. The denser mesh moved 7 of them by 0.03 eV on average (9% of their size, and 0.06 eV at most), and the larger cells moved 10 by 0.04 eV (10%, and 0.14 eV at most).", "host": {"name": "Ir", "structure": "face-centred cubic", "space_group": "Fm-3m (225)", "r²SCAN lattice constants, Å": [3.845, 3.845, 3.845], "r²SCAN bulk modulus, GPa": 377, "supercell": "108 sites, at least 11.53 Å from their images"}, "values": {"migration barrier, eV": {"r²SCAN": 2.51, "PBEsol": 2.65, "RPBE": 2.32, "optB86b-vdW": 2.44}, "vacancy's formation energy, eV": {"r²SCAN": 1.66, "PBEsol": 1.84, "RPBE": 1.48, "optB86b-vdW": 1.75}, "activation energy with equilibrium vacancies, eV": {"r²SCAN": 4.18, "PBEsol": 4.55, "RPBE": 3.81, "optB86b-vdW": 4.24}, "binding energy of the lowest pair, eV": {"r²SCAN": -0.01, "PBEsol": -0.07, "RPBE": -0.01, "optB86b-vdW": -0.04}, "activation energy at a fixed concentration of vacancies, eV": {"r²SCAN": 2.52, "PBEsol": 2.72, "RPBE": 2.33, "optB86b-vdW": 2.48}, "r²SCAN binding energy of a pair 4.71 Å apart, partly with the quicker settings, eV": -0.15, "the path's highest hop that moves the guest": {"in which": "the guest moves 2.36 Å", "its top over the lowest pair, eV": {"r²SCAN": 1.13, "PBEsol": 1.15, "RPBE": 1.04, "optB86b-vdW": 1.13}}, "directions": "That barrier is for travel in all three dimensions.", "agreement": "r²SCAN, PBEsol, RPBE and optB86b-vdW put the migration barrier from 2.32 to 2.65 eV, a spread of 13% of r²SCAN's value."}, "rates": {"about": "Each is log₁₀ of a rate in s⁻¹, as ν exp(−E/kT) with that functional's energy. ν is 3.1 THz, the frequency in a sine-shaped well of the limiting hop's r²SCAN height, length and mass. That leaves out the entropy and the number of equivalent hops, which can add two or more decades, and an error of 0.1 eV is 0.75 decades at 400 °C.", "one pair's passages over the highest saddle": {"100 °C": {"r²SCAN": -21.4, "PBEsol": -23.2, "RPBE": -18.8, "optB86b-vdW": -20.5}, "400 °C": {"r²SCAN": -6.3, "PBEsol": -7.3, "RPBE": -4.9, "optB86b-vdW": -5.8}, "800 °C": {"r²SCAN": 0.7, "PBEsol": 0.1, "RPBE": 1.6, "optB86b-vdW": 1.0}}, "one guest atom's, with equilibrium vacancies": {"100 °C": {"r²SCAN": -43.9, "PBEsol": -49.0, "RPBE": -39.0, "optB86b-vdW": -44.7}, "400 °C": {"r²SCAN": -18.8, "PBEsol": -21.6, "RPBE": -16.0, "optB86b-vdW": -19.2}, "800 °C": {"r²SCAN": -7.1, "PBEsol": -8.9, "RPBE": -5.4, "optB86b-vdW": -7.4}}}, "the lowest form, in r²SCAN": {"form": "The guest is on a site of Ir, 0.18 Å from its centre. Empty site: Ir (2.5 Å from the guest).", "guest's nearest atoms' distances, Å": {"Ir": [2.69, 2.69, 2.69, 2.69, 2.73, 2.73, 2.81, 2.81, 2.81, 2.81, 2.89]}, "guest's Bader charge, e": 1.63, "guest's Bader volume, Å³": 8.9, "guest's moment, μB": 0.0, "relaxation volume, Å³": -1.7, "atoms around the guest (x y z from it, Å)": "Ir -1.82 0.12 1.97; Ir -1.82 0.12 -1.97; Ir 0.12 -1.82 1.97; Ir 0.12 -1.82 -1.97; Ir -1.81 2.05 0.00; Ir 2.05 -1.81 0.00; Ir 0.13 2.05 1.92; Ir 2.05 0.13 1.92; Ir 0.13 2.05 -1.92; Ir 2.05 0.13 -1.92; Ir 2.04 2.04 0.00"}, "the highest saddle, in r²SCAN": {"on a hop in which": "an atom of Ir moves 2.64 Å", "that atom's nearest atoms' distances, Å": {"Ir": [2.47, 2.48, 2.5, 2.51, 2.84, 2.93, 2.95, 3.01]}, "guest's nearest atoms' distances, Å": {"Ir": [2.66, 2.68, 2.69, 2.71, 2.74, 2.74, 2.81, 2.82, 2.82, 2.83, 2.89, 3.42]}, "guest's Bader charge, e": 1.63, "guest's Bader volume, Å³": 8.8, "guest's moment, μB": 0.0, "relaxation volume, Å³": 1.7, "atoms around the guest (x y z from it, Å)": "Ir -1.82 0.05 -1.95; Ir 0.14 -1.80 1.98; Ir -1.82 0.13 1.97; Ir 0.28 -1.77 -2.03; Ir 2.07 -1.79 0.01; Ir -1.81 2.06 0.00; Ir 2.06 0.14 1.92; Ir 0.13 2.06 1.92; Ir 0.12 2.05 -1.92; Ir 2.07 0.15 -1.93; Ir 2.03 2.05 -0.01; Ir -1.77 -2.74 -1.05"}, "path": {"about": "Energies here are r²SCAN's with the quicker settings, over form A, which is the lowest with the final ones. These hops can be repeated without end, and each round advances the guest by 1.36 Å along [0 1 1] on average.", "forms": {"A": {"energy, eV": 0.0, "form": "The guest is on a site of Ir, 0.18 Å from its centre. Empty site: Ir (2.5 Å from the guest)."}, "B": {"energy, eV": 0.14, "form": "The guest is on a site of Ir, 0.01 Å from its centre. Empty site: Ir (4.7 Å from the guest)."}}, "hops": [{"from": "A", "to": "B", "in which": "an atom of Ir moves 2.64 Å", "top, eV": 2.59}, {"from": "B", "to": "A", "in which": "an atom of Ir moves 2.64 Å", "top, eV": 2.59}, {"from": "A", "to": "A", "in which": "the guest moves 2.36 Å", "top, eV": 1.09}]}, "run_times": ["r²SCAN relaxation of the perfect supercell, in our DFT code (108 atoms): 62 s on 16 vCPUs (AMD EPYC).", "r²SCAN single points at the full cutoff, on the fine mesh with a search for lower electronic states, and on the coarse mesh, in our DFT code, 2 runs (107 to 108 atoms): 1,034 to 1,072 s each on 16 vCPUs (AMD EPYC).", "single points in PBEsol, RPBE, optB86b-vdW, in our DFT code, 2 runs (107 to 108 atoms): 226 to 270 s each on 8 vCPUs (AMD EPYC).", "relaxations of a reference crystal or molecule in each functional, in our DFT code, 4 runs (1 to 2 atoms): 8 to 34 s each on 8 vCPUs (AMD EPYC).", "a search for forms and paths with the learned potential PET-OMat-S 1.0, which only proposes structures (107 atoms): 149 s on 8 vCPUs (AMD EPYC).", "a stretch of the search for the lowest path, which is many r²SCAN relaxations and elastic bands, in our DFT code (107 atoms): 53 s on one H100.", "r²SCAN single points at the full cutoff, on the fine mesh with a search for lower electronic states, and on the coarse mesh, in our DFT code, 4 runs (107 to 108 atoms): 45 to 62 s each on one H100.", "single points in PBEsol, RPBE, optB86b-vdW, in our DFT code, 2 runs (107 to 108 atoms): 14 to 34 s each on one H100.", "a search for single sites' forms with the learned potential PET-OMat-S 1.0, which only proposes structures, 2 runs (107 to 108 atoms): 37 to 73 s each on 4 vCPUs (AMD EPYC, Intel Xeon).", "r²SCAN relaxations of one site, in our DFT code, 2 runs (107 to 108 atoms): 82 to 130 s each on 8 vCPUs (AMD EPYC, Intel Xeon)."]}